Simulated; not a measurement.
{"formula": "Sr3Te4O11", "space_group": "P-1", "property": "spontaneous polarisation and its reversal", "method": {"name": "the symmetry of the structure as r²SCAN relaxed it, within 0.03 Å", "program": "dft", "known_error": "A shallow polar well can be lost in this method, as that of SbSI, a real ferroelectric, was in our tests."}, "notes": ["The values leave out spin–orbit coupling.", "The remaining notes are on the crystal's structure and ground state.", "A measured crystal that otherwise matches it is reported with a distortion to a lower symmetry, which the calculated one lacks.", "The gap in r²SCAN is typically 20 to 30% too narrow, by our tests."], "structure": {"cell": {"a": 7.538, "b": 9.309, "c": 9.587, "alpha": 97.95, "beta": 109.67, "gamma": 101.83}, "sites": [["Sr", "2i", 0.1367, 0.4201, 0.1778], ["Sr", "2i", 0.2956, 0.5413, 0.6155], ["Sr", "2i", 0.3093, 0.0316, 0.1189], ["Te", "2i", 0.0139, 0.7521, 0.2736], ["Te", "2i", 0.0769, 0.8592, 0.7005], ["Te", "2i", 0.4596, 0.196, 0.547], ["Te", "2i", 0.4966, 0.6899, 0.0393], ["O", "2i", 0.0084, 0.9363, 0.8595], ["O", "2i", 0.0261, 0.649, 0.0989], ["O", "2i", 0.0474, 0.605, 0.3857], ["O", "2i", 0.1679, 0.2853, 0.4055], ["O", "2i", 0.1989, 0.7254, 0.7984], ["O", "2i", 0.2976, 0.3592, 0.8088], ["O", "2i", 0.3085, 0.8617, 0.3331], ["O", "2i", 0.3968, 0.3185, 0.1101], ["O", "2i", 0.4296, 0.1014, 0.8945], ["O", "2i", 0.4396, 0.597, 0.3732], ["O", "2i", 0.4795, 0.8091, 0.6243]], "relaxed_in": "r²SCAN", "starting_structure": "a measured one from the Crystallography Open Database"}, "values": {"spontaneous_polarisation_μC_per_cm2": 0}, "ground_state": {"method": "r²SCAN", "program": "dft", "energy_above_hull_meV_per_atom": 0, "magnetic_order": "none"}, "notes_on_the_results": {"notes": ["The polar starting structure relaxes into one that isn't polar, and so has nothing to reverse.", "The remaining notes are on the crystal's structure and ground state.", "The crystal's relaxation began in space group P1 with 36 atoms in the primitive cell, and ended within 0.03 Å of the higher symmetry of space group P-1."]}}